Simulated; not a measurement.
{"formula": "AlSb", "space_group": "P4_2/mnm", "property": "relaxed structure and formation energy", "method": {"name": "r²SCAN+rVV10", "program": "dft", "known_error": "On compounds with a large volume per atom in our tests, it missed measured formation enthalpies by 0.06 eV per atom and volumes by 1.7% on average. Its competing phases and elements may have used one too. Put on one zero, their energies agreed within 0.13 meV per atom in nine of ten, but about one magnetic run in fifty ended in another state."}, "notes": ["A learned potential took the relaxation's first steps, and DFT finished it. No distortion of lower symmetry was looked for, except any that an order of spins or orbitals brings, so the crystal may be unstable against one.", "The values with spin–orbit coupling rest on a further run, with no atom moved. All the others leave it out.", "The hull is built from a list of measured and predicted phases of these elements, in the same method. Most of those were relaxed by a learned potential and then loosely by DFT, which in a few left the potential's cell as it was.", "The formation energy is relative to fcc Al and rhombohedral Sb.", "Without spin–orbit coupling, a narrow gap in r²SCAN+rVV10 of a compound of Sb, Te, Hg or Tl can be too wide as well as too narrow.", "With spin–orbit coupling a gap in r²SCAN+rVV10 is usually too narrow, so it needn't be nearer the real one than the gap without."], "structure": {"cell": {"a": 7.489, "c": 4.374}, "sites": [["Al", "4f", 0.1721, 0.1721, 0], ["Sb", "4g", 0.1864, 0.8136, 0]], "relaxed_in": "r²SCAN+rVV10", "before_relaxation": {"source": "a calculated one from the Alexandria database", "space_group": "P4_2/mnm", "cell": {"a": 7.599, "c": 4.418}, "sites": [["Al", "4f", 0.1728, 0.1728, 0], ["Sb", "4g", 0.1847, 0.8153, 0]]}}, "values": {"formation_energy_eV_per_atom": -0.153, "energy_above_hull_meV_per_atom": 84, "cohesive_energy_eV_per_atom": 3.42, "band_gap_eV": 1.07, "gap_is_direct": false, "least_direct_gap_eV": 1.23, "density_g_per_cm3": 4.03, "volume_Å3_per_atom": 30.66, "magnetic_order": "none", "formation_energy_with_spin_orbit_eV_per_atom": -0.152, "band_gap_with_spin_orbit_eV": 0.87, "least_direct_gap_with_spin_orbit_eV": 1.03, "dimensions_of_bonding": 3, "is_polar": false, "nearest_neighbours_Å": {"Al–Sb": 2.65}, "neighbours": {"Al": "4 Sb (2 at 2.65 and 2 at 2.69 Å) [tetrahedron, angles 95 to 113°]", "Sb": "4 Al (2 at 2.65 and 2 at 2.69 Å)"}, "shortest_distances_of_other_pairs_Å": {"Al–Al": 3.65, "Sb–Sb": 3.95}, "lowest_mixture_of_other_formulas": [{"formula": "Al", "share_of_atoms": 0.5}, {"formula": "Sb", "share_of_atoms": 0.5}], "energy_above_that_mixture_meV_per_atom": -153}, "measured": ["Measured on AlSb (cubic, F-43m): band gap 1.62 eV (298 K).", "Measured on AlSb (F-43m): band gap 1.58 eV (indirect).", "Measured on AlSb (F-43m): band gap 1.62 eV (300 K).", "Measured on AlSb (F-43m): cohesive energy 3.52 eV per atom.", "Measured on AlSb (F-43m): cohesive energy 3.6 eV per atom.", "Measured on AlSb (F-43m): cohesive energy 652 kJ/mol (heats of formation).", "Measured on AlSb (cubic, F-43m): density 4.26 g/cm³ (298 K).", "Measured on AlSb (F-43m): density 4.26 g/cm³ (300 K).", "Measured on AlSb (F-43m): formation enthalpy -50.2 kJ/mol.", "Measured on AlSb (cubic, F-43m): formation enthalpy -50.2 kJ/mol, or -0.26 eV/atom (298 K).", "Measured on AlSb (cubic, F-43m): formation enthalpy -50.2 kJ/mol (298 K).", "Measured on AlSb (F-43m): smallest direct gap 2.22 eV (single crystal, 300 K, p-type, electroreflectance).", "Measured on AlSb (F-43m): smallest direct gap 2.3 eV (300 K).", "Measured on AlSb (F-43m): smallest direct gap 2.15 eV.", "Measured on AlSb (F-43m): volume 28.86 Å³/atom (diffraction)."], "notes_on_the_results": {"notes": ["The crystal lies 84 meV per atom above another structure of this formula, a measured one (COD 9008832) in space group F-43m. That structure has a formation energy of −0.238 eV per atom and 29.2 Å³ per atom, and is listed with 2 atoms in its primitive cell. On its own mesh of k-points, that structure's gap is 1.4 eV in r²SCAN+rVV10.", "No moments survive from a start with parallel spins.", "The band gap is indirect, from a point near k = (0.06, 0.06, 0) to A. The least direct gap lies at Γ. Here k is in the reciprocal axes of the conventional cell."]}, "run_times": {"relaxation_and_ground_state": ["The learned potential PET-MAD, first guess at the structure, which DFT may not use (8 atoms): 10 s on 4 vCPUs (Intel Xeon).", "r²SCAN+rVV10 single point, 3 runs (8 atoms): from 6 s (24 k-points) to 9 s (160 k-points) on 4 vCPUs (AMD EPYC), summing to 22 s.", "r²SCAN+rVV10 relaxation (8 atoms, 54 k-points, 5 steps): 8 s on 4 vCPUs (AMD EPYC).", "r²SCAN+rVV10 single point with band energies, 3 runs (8 atoms, 54 k-points): from 4 s (bands at 6 k-points) to 9 s (bands at 46 k-points) on 4 vCPUs (AMD EPYC), summing to 18 s.", "r²SCAN+rVV10+SOC single point with band energies, 2 runs (8 atoms, 24 k-points): 6 s (bands at 12 k-points) and 7 s (with a search for the band edges over many further k-points) on 16 vCPUs (AMD EPYC).", "Together these used 7.3 vCPU-minutes."]}}